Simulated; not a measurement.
{"formula": "Sc5In3", "space_group": "Cmmm", "property": "a calculation that gave no result", "of": {"calculation": "magnetocrystalline anisotropy", "settings": {"functional": "r2SCAN", "self-consistent": false}}, "method": {"name": "magnetocrystalline anisotropy, for the crystal as relaxed in r²SCAN", "program": "dft"}, "notes": ["The remaining notes are on the crystal's structure and ground state.", "r²SCAN can give a metal moments that are too large, or that the real one lacks, and can choose the wrong order."], "caution": "The crystal's structure or ground state is in some doubt; see the notes after the results.", "structure": {"cell": {"a": 7.102, "b": 10.248, "c": 5.051}, "sites": [["Sc", "2a", 0, 0, 0], ["Sc", "4e", 0.25, 0.25, 0], ["Sc", "4h", 0.2732, 0, 0.5], ["In", "2b", 0.5, 0, 0], ["In", "4j", 0, 0.2215, 0.5]], "relaxed_in": "r²SCAN", "starting_structure": "a calculated one from the Alexandria database"}, "ground_state": {"method": "r²SCAN", "program": "dft", "energy_above_hull_meV_per_atom": 59, "magnetic_order": "antiferromagnetic"}, "notes_on_the_results": {"notes": ["The anisotropy is not settled, since the spins' response to spin–orbit coupling could not be solved.", "The remaining notes are on the crystal's structure and ground state.", "The crystal's relaxation moved far from the starting structure.", "Another structure of this formula, one built by analogy with a form of Sc₅Ga₃, in space group P6_3/mcm, lies 18 meV per atom below the crystal."]}, "run_times": {"this_calculation": ["r²SCAN single point with force-theorem magnetic anisotropy, stopped by an error (16 atoms, 108 k-points, spin-polarised): 94 s on 16 vCPUs (Intel Xeon)."]}}